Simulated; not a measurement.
{"formula": "BaMnRuAs2", "space_group": "I-4m2", "property": "Mössbauer parameters", "of": {"nucleus": "99Ru"}, "method": {"name": "r²SCAN", "program": "dft", "known_error": "In our tests its isomer shifts missed 11 measured ones by 0.06 mm/s on average, of a range of 1.9."}, "notes": ["The parameters are for atoms at rest. Velocities are for the γ ray of 89.4 keV. The coupling is eQVzz, for the excited level's tabulated quadrupole moment Q of +231 mb (Stone, IAEA, INDC(NDS)-0833, 2021).", "The hyperfine field rests on the calculated magnetic order, leaves out its orbital and dipolar parts, which can be as large, and isn't given as a value. In our tests on two oxides, with parallel spins, it was 0.9 and 2.9 times the measured one.", "The isomer shift is against Ru metal, from the density at the nucleus by a straight line that is fitted to the measured shifts of 11 sites. Four of those are complex ions, which we calculated in salts of our own choice. We haven't compared this nucleus's calculated couplings with measured ones.", "The gradients are those of the magnetic state, whose order, uneven filling of the orbitals or slight distortion can give a site a gradient or an asymmetry that the structure's symmetry forbids.", "The gradient at Ru depends on how its open d shell is filled, which spin–orbit coupling, left out here, can change. In our tests on four salts of Fe with nearly degenerate d orbitals, the splittings were mostly 1.6 to 3 times too large.", "The remaining notes are on the crystal's structure and ground state.", "r²SCAN can give a metal moments that are too large, or that the real one lacks, and can choose the wrong order."], "caution": "The crystal's structure or ground state is in some doubt; see the notes after the results.", "values": {"sites": {"Ru": {"isomer_shift_mm_per_s": -0.47, "quadrupole_coupling_mm_per_s": -0.04, "Vzz_1e21_V_per_m2": -0.46, "asymmetry": 0, "Vzz_axis": "along c", "contact_hyperfine_field_T": null}}}, "structure": {"cell": {"a": 3.999, "c": 13.432}, "sites": [["Ba", "2a", 0, 0, 0], ["Mn", "2c", 0, 0.5, 0.25], ["Ru", "2d", 0, 0.5, 0.75], ["As", "4e", 0, 0, 0.3571]], "relaxed_in": "r²SCAN", "starting_structure": "a calculated one from the Open Quantum Materials Database"}, "ground_state": {"method": "r²SCAN", "program": "dft", "energy_above_hull_meV_per_atom": 119, "magnetic_order": "ferromagnetic", "kind_of_order_is_decided_in_this_method": false}, "notes_on_the_results": {"notes": ["At Ru the calculation gives a contact hyperfine field of −9.2 T, counted as positive along the crystal's net spin moment.", "By Löwdin's projections, Ru's d orbitals hold 7.45 electrons, and dxy + dx²−y² − (dxz + dyz)/2 − dz² is −0.14, with z along the axis of Vzz. These counts move charge from anions to cations, so they compare only between sites with like neighbours, and to about 0.03 electron. A positive imbalance makes Vzz more positive, but uneven p orbitals, which aren't counted, often outweigh it.", "The remaining notes are on the crystal's structure and ground state.", "The magnetic order is undecided, since the lowest states are too close to rank with confidence."]}, "run_times": {"this_property": ["r²SCAN single point with electric field gradients (5 atoms, 3,888 k-points, spin-polarised): 76 s on 16 vCPUs (AMD EPYC).", "r²SCAN single point with electric field gradients (5 atoms, 1,728 k-points, spin-polarised): 1.9 min on 4 vCPUs (AMD EPYC).", "r²SCAN single point (5 atoms, 1,600 k-points, spin-polarised): 2.1 min on 4 vCPUs (AMD EPYC).", "Together these used 36 vCPU-minutes."]}}